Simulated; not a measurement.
{"formula": "Bi6SnO12", "space_group": "R-3", "property": "orbital make-up of the electronic states", "method": {"name": "r²SCAN, with Löwdin's projections of the states", "program": "our DFT code", "known_error": "In our tests on 61 crystals, our DFT code and VASP agreed within 0.05 eV on a centre and 1 point on a share nine times in ten, but another choice of orbitals often changes a share by 10 to 60% of itself, and typically moves a centre by 0.1 eV, or by 0.3 for an early metal's d and 0.7 for a metal's p."}, "notes": ["Our DFT code projects the states on free atoms' orbitals, made orthogonal by Löwdin's method, and our own script averages over energy, so counts and shares are approximate.", "A shell's centre is the mean energy of the middle 80% of its filled states, over all its element's atoms, and its marks are the means around their 10% and 90% points. Its count includes its share of the bonds, so a formally empty shell has one too.", "What a shell has below the lowest energy that is counted, as in the 2s bands of N, O and F, is left out, so its count can be short.", "Energies are from the Fermi level, and states are counted down to −12 eV, or −17 for Bi 6s and Sn 5s. A shell may have gaps between its marks, so its centre is a mean and needn't be a level. Weight in a distant band can pull a mark far out, and the centre too.", "Densities of states are of both spins, and are converged to about 5%, except beside narrow peaks and in dips. Those at the Fermi level are averaged over about 0.1 eV, so beside a steep edge they take in its tail.", "The rest of the states lies in shells that aren't named, such as most elements' outer s, or in no orbital, as between the atoms.", "These states are calculated without spin–orbit coupling, which would split Bi 6p and Sn 5p.", "The remaining notes are on the crystal's structure and ground state.", "Without a U, r²SCAN can turn an insulating oxide or halide with moments into a metal.", "r²SCAN can give a metal moments that are too large, or that the real one lacks, and can choose the wrong order."], "caution": "The crystal's structure or ground state is in some doubt; see the notes after the results.", "values": {"filled_shells": {"Bi 6s": {"electrons_per_atom": 1.7, "centre_eV": -8.31, "lower_mark_eV": -10.2, "upper_mark_eV": -0.5}, "Bi 6p": {"electrons_per_atom": 1.3, "centre_eV": -3.96, "lower_mark_eV": -5.2, "upper_mark_eV": -1.9}, "Sn 5s": {"electrons_per_atom": 0.6, "centre_eV": -6.58, "lower_mark_eV": -9.0, "upper_mark_eV": -5.0}, "Sn 5p": {"electrons_per_atom": 0.9, "centre_eV": -4.23, "lower_mark_eV": -5.5, "upper_mark_eV": -2.5}, "O 2p": {"electrons_per_atom": 5.0, "centre_eV": -2.72, "lower_mark_eV": -5.8, "upper_mark_eV": -0.8}}, "states_at_the_fermi_level_per_eV_per_atom": 0.44, "mean_states_per_eV_per_atom_in_ranges_from_the_fermi_level": {"−1.5 to 0 eV": 0.52, "−0.3 to 0 eV": 0.66, "0 to 0.3 eV": 0.32, "0 to 1.5 eV": 0.068}, "shares_at_the_fermi_level_percent": {"O 2p": 72, "Bi 6s": 20, "Bi 6p": 6, "the rest": 2}, "states_at_the_fermi_level_per_eV_per_atom_of_its_element": {"Bi 6s": 0.28, "Bi 6p": 0.082, "Sn 5s": 0.002, "Sn 5p": 0.021, "O 2p": 0.5}}, "structure": {"cell": {"a": 10.21, "c": 9.534}, "sites": [["Bi", "18f", 0.0478, 0.2482, 0.6634], ["Sn", "3a", 0, 0, 0], ["O", "18f", 0.0387, 0.2078, 0.385], ["O", "18f", 0.0458, 0.1911, 0.8851]], "relaxed_in": "r²SCAN", "starting_structure": "a calculated one from the Alexandria database"}, "ground_state": {"method": "r²SCAN", "program": "our DFT code", "energy_above_hull_meV_per_atom": 96, "magnetic_order": "ferromagnetic", "kind_of_order_is_decided_in_this_method": false}, "notes_on_the_results": {"notes": ["Within 1.5 eV of the Fermi level the density of states, per eV and atom and averaged over about 0.1 eV, is highest (1.28) at the lower end of that range. Within 1.5 eV of the Fermi level it is lowest (0.000) at the upper end of that range.", "The remaining notes are on the crystal's structure and ground state.", "The magnetic order is undecided, since the lowest states are too close to rank with confidence.", "The ground state's Fermi level lies about 0.4 eV below a gap of about 2.8 eV, with 2 holes between them for every 19 atoms.", "By the formula's charges, its Bi has a partly filled s shell, so in the real crystal those ions may split into two valences, and have no moments. In our tests the lowest forms of BaBiO₃, SrBiO₃ and BiO₂ had two Bi sites and no moments."]}, "run_times": {"this_property": ["Our DFT code, r²SCAN single point with density of states (19 atoms, 6×6×6 k-mesh, 10×10×10 k-mesh for the density of states, spin-polarised): 96 s on 16 vCPUs (AMD EPYC)."]}}